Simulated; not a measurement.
{"material": "amorphous Hf₈₆Al₁₄ oxynitride with 49% N", "family": "amorphous high-κ oxides", "design": {"base": "Hf", "second": "Al", "second_percent": 14, "third": null, "third_percent": 0, "fourth": null, "fourth_percent": 0, "nitrogen": 49}, "nominal_atomic_percent": {"Al": 5.49, "Hf": 33.72, "N": 29.79, "O": 31.0}, "method": "The learned potential PET-MAD-S 1.6 cooled 6 melts of about 99 atoms (starting temperature 4300 to 4500 K) at 96 to 99 K/ps, with its pressure corrected to DFT's, to 45% of their starting temperature, and then to 300 K in a few ps. r²SCAN+rVV10 then relaxed each glass's atoms and volume at 0 K. Springs kept the hot anions from pairing. So fast a quench leaves more disorder than a real glass has, and the composition may really crystallise or unmix. VASP then calculated the cells in r²SCAN+rVV10 at one k-point, without spin. A cell counts as relaxed if no force is over 0.15 eV/Å. A learned potential proposes how the ions follow a strain or a field, and directions in which it slides are pinned. That can leave one cell's modulus a fifth too high. The moduli are Voigt's averages, an upper bound. Neighbours are counted within 1.32 times the cation's usual distance to its three nearest anions, and their means are over the cations. The mean bond length averages each kind of bond's median. The formation energy is from the elements' crystals and molecules, whose runs had their own cutoff and k-meshes, with no correction. The electrons' responses are plain r²SCAN's. The spectrum is of independent electrons on a finer mesh, with the empty bands raised by HSE06's shift. Tauc's line is fitted where α is 30,000 to 200,000 per cm, and no gap is given where it ends well below the cells' lowest transitions. The index is at 633 nm, from ε∞ in a finite field, with that spectrum's dispersion.", "check_against_measurements": {"summary": "Against measurements on dense films and bulk glasses of oxides and oxynitrides, this method's mean error, and its root-mean-square error in a change, were: density 1% low and 5% (45 cases); Young's modulus 18% low and 21% (29 cases); index 1% high and 3% (34 cases); dielectric constant κ 3% low and 37% (76 cases); Tauc gap 13% low and 23% (31 cases, and 1 with no value). Over amorphous materials of all sorts, they were 1% high and 2% for 50 bond lengths, and 1% high and 13% for 53 coordination numbers. No formation energy or thermal conductivity was compared.", "properties": {"density": {"bar": "met", "least_change_taken_as_resolved": "12%"}, "Young's modulus": {"bar": "missed, with an error in a change of 21% (23% among films), against a bar of 11% and 64% for predicting no change", "least_change_taken_as_resolved": "26%"}, "refractive index": {"bar": "missed, with an error in a change of 4.1% among films, against a bar of 3.5% and 19% for predicting no change", "least_change_taken_as_resolved": "7%"}, "dielectric constant κ": {"bar": "missed, with an error in a change of 37% (45% among films), against a bar of 15% and 90% for predicting no change", "least_change_taken_as_resolved": "57%"}, "Tauc gap": {"bar": "missed, with an error in a change of 23%, against a bar of 9% and 39% for predicting no change", "least_change_taken_as_resolved": "26%"}, "mean bond length": {"bar": "missed, with an error in a change of 2.7% among films, against a bar of 2% and 22% for predicting no change", "least_change_taken_as_resolved": "4%"}, "mean coordination number": {"bar": "missed, with an error in a change of 13% (15% among films), against a bar of 10% and 69% for predicting no change", "least_change_taken_as_resolved": "17%"}}}, "density_g_per_cm3": {"mean": 9.434, "standard_error": 0.053, "cells": 6}, "youngs_modulus_gpa": {"mean": 167.878, "standard_error": 3.466, "cells": 6}, "refractive_index": {"mean": 2.418, "standard_error": 0.016, "cells": 4}, "static_dielectric_constant": {"mean": 22.154, "standard_error": 0.783, "cells": 4}, "tauc_gap_ev": {"mean": 3.371, "standard_error": 0.045, "cells": 4}, "mean_coordination": {"mean": 5.73, "standard_error": 0.042, "cells": 6}, "mean_bond_length_angstrom": {"mean": 2.108, "standard_error": 0.003, "cells": 6}, "formation_energy_ev_per_atom": {"mean": -2.648, "standard_error": 0.011, "cells": 6}, "reuss_lower_bound_on_youngs_modulus_gpa": 143.526, "neighbours": {"Al": {"N": {"number": 2.333, "median_distance_angstrom": 1.883}, "O": {"number": 2.061, "median_distance_angstrom": 1.823}}, "Hf": {"N": {"number": 3.15, "median_distance_angstrom": 2.149}, "O": {"number": 2.8, "median_distance_angstrom": 2.128}}, "N": {"Al": {"number": 0.435, "median_distance_angstrom": 1.883}, "Hf": {"number": 3.559, "median_distance_angstrom": 2.149}}, "O": {"Al": {"number": 0.37, "median_distance_angstrom": 1.823}, "Hf": {"number": 3.043, "median_distance_angstrom": 2.128}}}, "spectrum": {"note": "Near and below the gap it includes the defect states that so fast a quench leaves.", "photon_energy_ev": [2.4, 2.9, 3.4, 3.9, 4.4, 4.9, 5.4, 5.9, 6.4], "epsilon_2": [0.0, 0.0, 0.021, 0.476, 1.691, 3.063, 4.357, 5.334, 5.8]}, "notes_on_the_results": {"remarks": ["HSE06's highest filled and lowest empty levels at Γ, which may be a defect's, lie 3.56, 3.42, 3.85, 3.38 eV apart in the cells. It puts the six levels on each side of the gap 0.81 eV further apart, on average, than r²SCAN does.", "Tauc's line is fitted to the cells' mean r²SCAN spectrum of independent electrons, raised by that much, where α is 30,000 to 200,000 cm⁻¹. α first reaches 10,000 cm⁻¹ at 3.70 eV and 100,000 cm⁻¹ at 4.25 eV.", "The cells' own indices are 2.374, 2.415, 2.443, 2.441, and those cells' mean density is 9.407 g/cm³."]}, "run_times": ["melt and quench on the learned potential PET-MAD-S 1.6 (with VASP's single points, to correct its pressure), 6 runs (97 to 102 atoms): 8,356 to 9,440 s each on 4 vCPUs (AMD EPYC).", "r²SCAN+rVV10 relaxation in VASP, 6 runs (97 to 102 atoms): 484 to 602 s each on 16 vCPUs (AMD EPYC).", "r²SCAN response to a field in VASP, 4 runs (97 to 102 atoms): 945 to 2,781 s each on 16 vCPUs (AMD EPYC, Intel Xeon).", "r²SCAN+rVV10 force constants in VASP, 4 runs (97 to 102 atoms): 506 to 941 s each on 16 vCPUs (AMD EPYC, Intel Xeon).", "r²SCAN+rVV10 elastic constants in VASP, 6 runs (97 to 102 atoms): 948 to 1,542 s each on 16 vCPUs (AMD EPYC, Intel Xeon).", "HSE06 levels in VASP, 4 runs (97 to 102 atoms): 217 to 295 s each on 16 vCPUs (AMD EPYC, Intel Xeon).", "r²SCAN optical spectrum in VASP, 4 runs (97 to 102 atoms): 498 to 828 s each on 16 vCPUs (AMD EPYC, Intel Xeon)."]}